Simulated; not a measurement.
{"formula": "C14H14IN3O2", "space_group": "P-1", "property": "orbital make-up of the electronic states", "method": {"name": "r²SCAN+rVV10, with Löwdin's projections of the states", "program": "our DFT code", "known_error": "In our tests on 61 crystals, our DFT code and VASP agreed within 0.05 eV on a centre and 1 point on a share nine times in ten, but another choice of orbitals often changes a share by 10 to 60% of itself, and typically moves a centre by 0.1 eV, or by 0.3 for an early metal's d and 0.7 for a metal's p."}, "notes": ["Our DFT code projects the states on free atoms' orbitals, made orthogonal by Löwdin's method, and our own script averages over energy, so counts and shares are approximate.", "A shell's centre is the mean energy of the middle 80% of its filled states, over all its element's atoms, and its marks are the means around their 10% and 90% points. Its count includes its share of the bonds, so a formally empty shell has one too.", "What a shell has below the lowest energy that is counted, as in the 2s bands of N, O and F, is left out, so its count can be short.", "Energies are from the valence-band top, and states are counted down to −12 eV. A shell may have gaps between its marks, so its centre is a mean and needn't be a level. Weight in a distant band can pull a mark far out, and the centre too.", "The shares of the highest filled and the lowest empty state are means over any states that are degenerate with them. Those within 0.3 eV can differ, since a flatter band nearby can outweigh that state.", "The rest of the states lies in shells that aren't named, such as most elements' outer s, or in no orbital, as between the atoms.", "These states are calculated without spin–orbit coupling, which would split I 5p.", "The remaining notes are on the crystal's structure and ground state.", "In a crystal of molecules, the gap in r²SCAN+rVV10 was typically 35 to 45% narrower than by G₀W₀ in our tests."], "structure": {"cell": {"a": 7.185, "b": 9, "c": 11.978, "alpha": 97.79, "beta": 107.77, "gamma": 102.53}, "sites": [["C", "2i", 0.0166, 0.3489, 0.0773], ["C", "2i", 0.0175, 0.3392, 0.3794], ["C", "2i", 0.0331, 0.7054, 0.8287], ["C", "2i", 0.0609, 0.7451, 0.0368], ["C", "2i", 0.1598, 0.8552, 0.8499], ["C", "2i", 0.1905, 0.8946, 0.0601], ["C", "2i", 0.2373, 0.9477, 0.9656], ["C", "2i", 0.2746, -0.0019, 0.1836], ["C", "2i", 0.3064, 0.8546, 0.3545], ["C", "2i", 0.4328, 0.565, 0.8717], ["C", "2i", 0.4646, 0.5604, 0.6824], ["C", "2i", 0.4655, 0.8009, 0.4191], ["C", "2i", 0.4725, 0.6516, 0.5922], ["C", "2i", 0.4738, 0.7219, 0.5131], ["H", "2i", 0.0197, 0.7016, 0.1087], ["H", "2i", 0.0836, 0.2416, 0.393], ["H", "2i", 0.0971, 0.4362, 0.4564], ["H", "2i", 0.1148, 0.4657, 0.0956], ["H", "2i", 0.1437, 0.6975, 0.6324], ["H", "2i", 0.1549, 0.032, 0.2104], ["H", "2i", 0.2029, 0.9003, 0.7795], ["H", "2i", 0.2904, 0.471, 0.8363], ["H", "2i", 0.3375, 0.0637, 0.982], ["H", "2i", 0.3309, 0.4581, 0.645], ["H", "2i", 0.386, 0.1041, 0.1875], ["H", "2i", 0.4002, 0.4834, 0.2931], ["H", "2i", 0.4307, 0.645, 0.948], ["H", "2i", 0.4395, 0.4858, 0.0993], ["O", "2i", 0.0472, 0.3966, 0.2791], ["O", "2i", 0.4537, 0.6533, 0.7849], ["N", "2i", 0.3754, 0.9222, 0.2755], ["N", "2i", 0.3809, 0.1615, 0.6259], ["N", "2i", 0.4364, 0.0891, 0.7122], ["I", "2i", 0.0252, 0.8414, 0.3699]], "relaxed_in": "r²SCAN+rVV10", "starting_structure": "a measured one from the Crystallography Open Database"}, "values": {"filled_shells": {"C 2p": {"electrons_per_atom": 2.8, "centre_eV": -5.07, "lower_mark_eV": -9.2, "upper_mark_eV": -1.2}, "H 1s": {"electrons_per_atom": 0.7, "centre_eV": -5.55, "lower_mark_eV": -9.6, "upper_mark_eV": -2.4}, "O 2p": {"electrons_per_atom": 4.2, "centre_eV": -4.27, "lower_mark_eV": -7.8, "upper_mark_eV": -0.8}, "N 2p": {"electrons_per_atom": 3.0, "centre_eV": -4.85, "lower_mark_eV": -10.0, "upper_mark_eV": -1.5}, "I 5p": {"electrons_per_atom": 4.8, "centre_eV": -2.25, "lower_mark_eV": -5.6, "upper_mark_eV": -0.9}}, "shares_within_0.3_eV_of_the_valence_band_top_percent": {"C 2p": 66, "O 2p": 25, "H 1s": 5, "N 2p": 2, "I 5p": 1, "the rest": 1}, "shares_within_0.3_eV_of_the_conduction_band_bottom_percent": {"C 2p": 54, "N 2p": 32, "I 5p": 3, "H 1s": 2, "O 2p": 1, "the rest": 8}, "shares_of_the_highest_filled_state_percent": {"C 2p": 68, "O 2p": 24, "H 1s": 4, "N 2p": 2, "the rest": 1}, "shares_of_the_lowest_empty_state_percent": {"C 2p": 68, "N 2p": 18, "H 1s": 3, "O 2p": 2, "I 5p": 2, "the rest": 9}}, "ground_state": {"method": "r²SCAN+rVV10", "program": "our DFT code", "energy_above_hull_meV_per_atom": 366, "magnetic_order": "none"}, "run_times": {"this_property": ["Our DFT code, r²SCAN+rVV10 single point with density of states (68 atoms, 36 k-points, 280-point k-mesh for the density of states): 3.4 min on 16 vCPUs (Intel Xeon)."]}}